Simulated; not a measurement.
{"formula": "Hf5Ge3N", "space_group": "P6_3/mcm", "property": "electric field gradients and quadrupole couplings", "method": {"name": "r²SCAN", "program": "dft", "known_error": "In our tests on 74 crystals, 83 quadrupole couplings of various elements lay typically 10% from the measured ones, and within 25% four times in five, though small ones can be far off."}, "notes": ["The gradients are for atoms at rest. Vzz is the tensor's principal value of largest size. A coupling is the size of eQVzz/h, for the isotope's tabulated quadrupole moment Q (Stone, IAEA, INDC(NDS)-0833, 2021). A site's number counts its element's sites in the structure's order.", "Spin–orbit coupling is left out, which can move the gradients at and beside Hf. In our tests it moved some heavy elements' by next to nothing, and Bi's in Bi₂Se₃ by over half."], "caution": "Some of these results are doubtful; see the notes after them.", "structure": {"cell": {"a": 7.88, "c": 5.581}, "sites": [["Hf", "4d", "1/3", "2/3", 0], ["Hf", "6g", 0.2334, 0, 0.25], ["Ge", "6g", 0.5964, 0, 0.25], ["N", "2b", 0, 0, 0]], "relaxed_in": "r²SCAN", "starting_structure": "a guess, made by putting other elements into a known structure and scaling its cell"}, "values": {"sites": {"Hf1": {"Vzz_1e21_V_per_m2": -2.63, "asymmetry": 0.0, "isotope": "177Hf", "quadrupole_coupling_size_MHz": 214, "highest_NQR_line_MHz": 45.9}, "Hf2": {"Vzz_1e21_V_per_m2": 9.45, "asymmetry": 0.04, "isotope": "177Hf", "quadrupole_coupling_size_MHz": 770, "highest_NQR_line_MHz": 165}, "Ge": {"Vzz_1e21_V_per_m2": 9.04, "asymmetry": 0.77, "isotope": "73Ge", "quadrupole_coupling_size_MHz": 42.8, "highest_NQR_line_MHz": 6.78}, "N": {"Vzz_1e21_V_per_m2": -1.38, "asymmetry": 0.0, "Vzz_axis": "along c", "isotope": "14N", "quadrupole_coupling_size_MHz": 0.684, "highest_NQR_line_MHz": 0.513}}}, "ground_state": {"method": "r²SCAN", "program": "dft", "energy_above_hull_meV_per_atom": 0, "magnetic_order": "none"}, "notes_on_the_results": {"notes": ["By Löwdin's projections, N's p orbital along the axis of Vzz holds 1.42 electrons, and the two across it 1.39 each on average. These counts move charge from anions to cations, so they compare only between sites with like neighbours, and to about 0.03 electron. In our tests an imbalance of under 0.2 electron followed the gradient poorly.", "At Hf1, Hf2 and Ge, a coarser mesh of k-points may change the gradient by up to a quarter, or by 0.04 × 10²¹ V/m² where it is small."]}, "run_times": {"this_property": ["r²SCAN single point with electric field gradients, 2 runs (18 atoms): 15 s (441 k-points) and 25 s (768 k-points) on 16 vCPUs (AMD EPYC).", "r²SCAN single point (18 atoms, 441 k-points): 25 s on 16 vCPUs (AMD EPYC).", "Together these used 17 vCPU-minutes."]}}